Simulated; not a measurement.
{"formula": "Sr4Bi4Mn2Nb4O23", "space_group": "C2/m", "property": "band gap", "method": {"name": "HSE06, without phonons or spin–orbit coupling, but for the values that name the coupling", "program": "dft", "known_error": "In our tests on 44 magnetic insulators of 3d metals, HSE06 missed the measured gap, mostly an edge of absorption, by 0.7 eV on average, and was usually too wide."}, "notes": ["That is with the moments along c, and is only an estimate, since a magnet's band edges may be other states in the two methods.", "Coordinates of k are in the reciprocal axes of the conventional cell.", "The remaining notes are on the crystal's structure and ground state.", "r²SCAN+U can choose the wrong magnetic order, or give one to a crystal that really has none."], "caution": "The crystal's structure or ground state is in some doubt; see the notes after the results.", "structure": {"cell": {"a": 5.54, "b": 32.309, "c": 5.536, "beta": 90.18}, "sites": [["Sr", "8j", 0.242, 0.0573, 0.7572], ["Bi", "8j", 0.2131, 0.2115, 0.7553], ["Mn", "4i", 0.2497, 0, 0.2478], ["Nb", "8j", 0.2514, 0.3766, 0.7495], ["O", "2a", 0, 0, 0], ["O", "2b", 0, 0.5, 0], ["O", "2c", 0, 0, 0.5], ["O", "4g", 0, 0.1077, 0], ["O", "4g", 0, 0.2515, 0], ["O", "4g", 0, 0.3809, 0], ["O", "4h", 0, 0.1147, 0.5], ["O", "4h", 0, 0.2499, 0.5], ["O", "4h", 0, 0.3714, 0.5], ["O", "8j", 0.2066, 0.4417, 0.7131], ["O", "8j", 0.1795, 0.1797, 0.2156]], "relaxed_in": "r²SCAN+U (U = 1.7 eV on Mn)", "starting_structure": "a calculated one from the Materials Project"}, "values": {"band_gap_eV": 2.14, "gap_type": "indirect", "valence_top_at": "zone-boundary point k = (0.5, 0.5, 0)", "conduction_bottom_at": "Γ", "least_direct_gap_eV": 2.37, "least_direct_gap_at": "Γ", "band_gap_with_spin_orbit_eV": 2.14, "sizes_of_the_largest_moments_within_atomic_spheres_μB": {"Mn": 3.14}}, "ground_state": {"method": "r²SCAN+U", "program": "dft", "energy_above_hull_meV_per_atom": 35, "band_gap_eV": 1.22, "band_gap_with_spin_orbit_eV": 1.22, "magnetic_order": "antiferromagnetic"}, "notes_on_the_results": {"notes": ["Spin–orbit coupling doesn't change the gap in r²SCAN+U on this structure, and so is taken not to change HSE06's.", "The remaining notes are on the crystal's structure and ground state.", "The crystal's relaxation moved far from the starting structure."]}, "run_times": {"this_property": ["HSE06 single point with band energies (37 atoms, 20 k-points, bands at 4 k-points, spin-polarised): 82 s on 32 vCPUs (AMD EPYC)."]}}